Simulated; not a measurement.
{"formula": "Ba4BiAs2", "space_group": "I-42d", "property": "band gap", "method": {"name": "HSE06, without phonons or spin–orbit coupling", "program": "dft", "known_error": "In our tests HSE06 closed several narrow gaps, of up to 0.3 eV, and an optical one of 0.75 eV. A zero can also be false where the real crystal has a lower symmetry."}, "caution": "The crystal's structure or ground state is in some doubt; see the notes after the results.", "structure": {"cell": {"a": 10.161, "c": 10.115}, "sites": [["Ba", "16e", 0.0745, 0.1726, 0.3127], ["Bi", "4a", 0, 0, 0], ["As", "8d", 0.3735, 0.25, 0.125]], "relaxed_in": "r²SCAN+rVV10", "starting_structure": "a calculated one from the Alexandria database"}, "values": {"band_gap_eV": 0.0, "band_gap_with_spin_orbit_eV": null}, "ground_state": {"method": "r²SCAN+rVV10", "program": "dft", "energy_above_hull_meV_per_atom": 58, "band_gap_eV": 0.0, "band_gap_with_spin_orbit_eV": 0.0, "magnetic_order": "none"}, "notes_on_the_results": {"notes": ["HSE06 with spin–orbit coupling wasn't run, since so plain a metal would have no gap with it either.", "The remaining notes are on the crystal's structure and ground state.", "Spin–orbit coupling takes the ground state's density of states at the Fermi level from 1.09 to 0.83 per eV per atom. So large a change may come from a sharp peak, and is then unreliable."]}, "run_times": {"this_property": ["HSE06 single point with band energies (14 atoms, 3×3×3 k-mesh, bands at 8 k-points): 90 s on 16 vCPUs (Intel Xeon)."]}}